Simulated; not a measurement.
{"material": "amorphous SiO₂/largely crystalline HfO₂ with an oxide layer of 75% Ra and 25% Y", "family": "dipole layers between amorphous silica and largely crystalline hafnia", "design": {"dopant": "Ra", "codopant": "Y", "share": 25}, "added_cations_1e14_per_cm2": {"Ra": 5.44, "Y": 1.81}, "method": "Learned potentials made this structure. NEP89 quenched the two films, and PET-MAD relaxed them, and then, with every mass set to 25 u, melted the middle of the stack at 5000 K, held it at 3200 K for 4.5 ps, cooled it to 1400 K in 9 ps and then to 100 K, and relaxed it. r²SCAN at 500 eV (PAW, Γ point, dipole correction) then relaxed it for up to 12 steps, towards 0.12 eV/Å. Atoms tagged 0 stayed where the potentials put them, and those tagged 2 moved as one body. The undoped stacks' and crystalline oxides' values were calculated beforehand in the DFT code, with the same PAW files. A threshold shift is the vacuum step of a blank, which is the same stack with a layer of HfO₂, less this stack's.", "check_against_measurements": "This method missed its check: for six elements, differences between mean shifts were 0.32 V off, where 0.25 was allowed and predicting no change gives 0.44. That supports a large change's direction, and not its size. The other quantities are unchecked. No measured shift was compared for Ra. Measured with Y alone, in other stacks: −0.14 V for 0.1 nm of its oxide, and −0.22 V for 0.7 nm (Zheng et al., IEEE Transactions on Electron Devices, 2022).", "limits": "There is no silicon channel, gate metal or fixed charge, and the layer was put at the interface by hand. The potentials have no explicit long-range electrostatics. PET-MAD's energies favour large dipoles more than r²SCAN's do, so it probably exaggerates differences between layers. The slab's free faces can set its gap. The melt's height is fixed by an assumed volume for each oxide, which the added thickness mostly repeats.", "note": "This is one small glass. Its step scatters from glass to glass by 0.6 to 1.2 V, depending on the layer, so only the mean of many is a prediction. A state's shares are as the DFT code divides it among the atoms, and another division would give other shares.", "zero_of_the_shifts": "The blank only adds HfO₂ to HfO₂, which should shift nothing, yet its vacuum step lies 0.26 ± 0.05 V from that of the stack with no layer, for an unknown cause. So the zero of these shifts is unsure by about that much, and those from the blank were mostly more negative than the measured ones.", "threshold_shift_of_all_cells_V": {"mean": -0.952, "standard_error": 0.089, "cells": 128, "mean_from_the_stack_with_no_layer": -0.687}, "r2SCAN": {"vacuum_step_hafnia_less_silica_eV": -0.875, "slab_gap_eV": 3.958, "highest_filled_state_shares": {"Si": 0.0, "O": 0.95, "Hf": 0.04, "Ra": 0.0, "Y": 0.0}, "lowest_empty_state_shares": {"Si": 0.01, "O": 0.57, "Hf": 0.28, "Ra": 0.11, "Y": 0.03}, "threshold_shift_V": -0.92, "largest_force_left_eV_per_angstrom": 0.095, "dopants": {"Ra": {"effective_coordination_number": 6.49, "oxygen_bond_angstrom": 2.827, "share_of_its_oxygens_on_Si": 0.12, "share_of_its_oxygens_on_Hf": 0.91}, "Y": {"effective_coordination_number": 4.06, "oxygen_bond_angstrom": 2.235, "share_of_its_oxygens_on_Si": 0.43, "share_of_its_oxygens_on_Hf": 0.57}}, "Si_O_Si_bridges": 45, "oxygens_on_one_Si": 7, "O_O_bonds": 0}, "structure_from_the_learned_potentials": {"cell_angstrom": [10.5, 10.5, 30.0], "elements": "Si O O Si O O Si O O O O O O O O O O O Si Si O Si O O O O Si Si O O Si O O Si Si O Si O Si Si O O O O Si Si O O O O O O O Si Si O O O Si Si Si O O Si O O O Si O O O Si O O O O Hf O O O O Hf O O O O Hf O O O O O O Hf O Hf O O Hf O O O O Hf Hf Hf Hf Hf O Hf Hf Hf Hf O Hf Hf Hf O Hf O O O O Hf O Hf O O O O O O O O O O Hf O O Hf O Hf O O O Ra O Ra Ra Ra O Ra O O O O Y Y O Ra O", "tags": "00100110100011011001000010011011101100100111100001101101110010010111010111121121111211222212122221221222112121112122112211122111221212221122211211111111111111111", "positions_angstrom": [[9.808, 4.388, 6.12], [6.827, 3.411, 7.914], [8.139, 5.35, 11.809], [0.954, 9.727, 6.568], [6.502, 7.398, 5.572], [4.943, 6.727, 9.962], [3.037, 4.53, 9.315], [2.878, 5.903, 8.476], [8.42, 7.402, 9.956], [0.759, 0.532, 5.582], [5.803, 4.938, 6.124], [9.678, 7.114, 7.576], [5.499, 5.673, 12.347], [3.947, 1.942, 11.726], [9.866, 4.404, 7.735], [3.182, 8.416, 9.391], [9.342, 1.46, 11.961], [4.779, 7.23, 7.409], [6.358, 0.833, 6.556], [8.401, 0.333, 11.227], [8.28, 4.0, 5.726], [10.03, 7.358, 6.012], [0.396, 3.266, 5.628], [7.738, 0.859, 7.454], [6.361, 4.572, 10.138], [0.888, 8.255, 5.886], [6.811, 3.658, 6.318], [9.165, 6.382, 10.994], [3.316, 10.041, 11.584], [4.859, 0.7, 7.272], [0.029, 4.261, 9.2], [7.739, 0.082, 15.966], [6.804, 2.565, 16.344], [3.263, 0.778, 7.706], [5.827, 3.369, 9.19], [5.426, 1.272, 13.499], [3.914, 7.117, 8.752], [10.159, 9.804, 7.59], [5.695, 1.828, 11.851], [6.037, 6.415, 6.767], [4.265, 3.652, 8.733], [0.702, 2.914, 12.823], [5.856, 2.09, 10.156], [1.601, 3.841, 9.154], [4.307, 6.157, 11.339], [0.844, 1.93, 6.433], [7.196, 6.24, 7.926], [6.655, 10.052, 5.575], [10.175, 5.834, 5.446], [3.336, 4.917, 10.895], [10.254, 5.599, 10.077], [2.39, 1.992, 6.996], [1.212, 8.709, 11.053], [2.971, 0.999, 10.845], [7.415, 8.677, 5.969], [8.789, 9.508, 12.042], [9.973, 3.124, 10.231], [3.301, 0.89, 9.299], [9.21, 0.554, 8.102], [8.287, 7.394, 8.344], [0.655, 1.756, 14.082], [6.299, 2.237, 5.711], [8.869, 8.301, 5.325], [2.792, 8.601, 10.96], [10.222, 1.77, 7.632], [6.528, 3.232, 12.43], [6.91, 0.651, 11.748], [6.664, 4.686, 11.7], [7.6, 8.695, 7.611], [8.878, 0.335, 9.681], [2.43, 9.941, 7.236], [0.142, 2.264, 11.416], [6.296, 0.176, 21.015], [3.407, 7.403, 11.912], [9.549, 2.554, 20.716], [6.236, 8.996, 24.664], [4.24, 4.038, 20.271], [1.971, 1.99, 15.042], [2.738, 8.998, 24.666], [8.99, 7.988, 18.882], [8.042, 5.451, 18.954], [8.491, 9.187, 17.219], [9.91, 4.988, 21.019], [4.482, 6.593, 22.662], [1.563, 6.436, 16.179], [0.052, 9.966, 17.035], [4.481, 2.595, 24.238], [9.734, 6.557, 24.623], [0.984, 9.317, 22.853], [2.734, 3.743, 24.675], [2.943, 9.392, 15.599], [6.232, 1.302, 24.609], [2.552, 8.328, 17.967], [2.735, 10.432, 23.132], [0.977, 1.347, 22.653], [6.236, 10.433, 23.136], [4.48, 1.342, 22.652], [7.824, 0.184, 18.617], [9.736, 10.437, 23.139], [9.736, 9.0, 24.67], [6.143, 4.739, 20.944], [4.485, 9.315, 22.847], [7.985, 1.346, 22.656], [4.486, 7.849, 24.242], [2.699, 6.304, 17.764], [8.102, 4.163, 20.46], [0.982, 2.595, 24.243], [8.196, 1.003, 20.511], [6.229, 3.744, 24.666], [6.204, 1.174, 17.668], [0.942, 3.455, 20.699], [9.658, 6.244, 17.93], [7.987, 7.849, 24.243], [7.478, 2.63, 19.311], [6.233, 5.183, 23.142], [2.733, 5.184, 23.148], [0.096, 9.004, 12.616], [9.594, 10.259, 21.001], [0.985, 7.851, 24.248], [9.732, 1.304, 24.613], [4.918, 2.185, 18.955], [0.932, 6.166, 18.78], [6.515, 8.492, 17.336], [9.734, 5.187, 23.149], [7.988, 6.595, 22.661], [1.145, 8.526, 16.149], [9.223, 4.858, 16.541], [3.0, 2.439, 20.55], [7.985, 4.069, 22.856], [7.988, 9.318, 22.85], [2.6, 4.924, 20.996], [2.735, 6.556, 24.619], [3.983, 4.87, 18.516], [2.73, 1.302, 24.604], [0.984, 4.07, 22.861], [6.238, 6.553, 24.613], [4.483, 8.949, 17.092], [9.533, 7.6, 16.384], [4.48, 4.066, 22.85], [7.983, 2.597, 24.243], [9.732, 3.746, 24.675], [4.358, 0.765, 20.49], [0.985, 3.262, 18.784], [0.98, 6.598, 22.665], [4.836, 0.458, 16.314], [10.497, 5.471, 14.288], [0.664, 8.164, 14.274], [9.497, 2.419, 17.33], [2.455, 1.484, 17.714], [6.811, 7.869, 20.244], [4.704, 10.074, 18.802], [6.335, 5.211, 16.724], [9.703, 1.987, 14.741], [9.894, 7.072, 12.232], [4.373, 6.954, 16.763], [1.394, 1.37, 10.903], [7.431, 1.468, 14.454], [3.513, 0.521, 14.224], [2.807, 10.242, 20.993], [0.906, 8.355, 20.378], [0.993, 0.278, 13.452]]}, "structure_after_r2SCAN": {"cell_angstrom": [10.5, 10.5, 30.0], "elements": "Si O O Si O O Si O O O O O O O O O O O Si Si O Si O O O O Si Si O O Si O O Si Si O Si O Si Si O O O O Si Si O O O O O O O Si Si O O O Si Si Si O O Si O O O Si O O O Si O O O O Hf O O O O Hf O O O O Hf O O O O O O Hf O Hf O O Hf O O O O Hf Hf Hf Hf Hf O Hf Hf Hf Hf O Hf Hf Hf O Hf O O O O Hf O Hf O O O O O O O O O O Hf O O Hf O Hf O O O Ra O Ra Ra Ra O Ra O O O O Y Y O Ra O", "tags": "00100110100011011001000010011011101100100111100001101101110010010111010111121121111211222212122221221222112121112122112211122111221212221122211211111111111111111", "positions_angstrom": [[9.808, 4.388, 6.12], [6.827, 3.411, 7.914], [8.138, 5.331, 11.787], [0.954, 9.727, 6.568], [6.502, 7.398, 5.572], [4.951, 6.72, 9.94], [3.038, 4.532, 9.319], [2.878, 5.903, 8.476], [8.403, 7.395, 9.949], [0.759, 0.532, 5.582], [5.803, 4.938, 6.124], [9.678, 7.114, 7.576], [5.51, 5.698, 12.31], [3.956, 1.988, 11.674], [9.866, 4.404, 7.735], [3.192, 8.421, 9.38], [9.359, 1.439, 11.924], [4.779, 7.23, 7.409], [6.358, 0.833, 6.556], [8.404, 0.318, 11.217], [8.28, 4.0, 5.726], [10.03, 7.358, 6.012], [0.396, 3.266, 5.628], [7.738, 0.859, 7.454], [6.354, 4.576, 10.112], [0.888, 8.255, 5.886], [6.811, 3.658, 6.318], [9.156, 6.371, 10.98], [3.345, 10.057, 11.547], [4.859, 0.7, 7.272], [0.031, 4.254, 9.203], [8.05, -0.449, 15.468], [6.822, 2.156, 16.313], [3.263, 0.778, 7.706], [5.826, 3.359, 9.192], [5.408, 1.237, 13.467], [3.914, 7.117, 8.752], [10.159, 9.804, 7.59], [5.688, 1.833, 11.861], [6.037, 6.415, 6.767], [4.265, 3.652, 8.733], [0.737, 2.874, 12.806], [5.88, 2.077, 10.144], [1.604, 3.846, 9.136], [4.313, 6.179, 11.328], [0.844, 1.93, 6.433], [7.196, 6.24, 7.926], [6.655, 10.052, 5.575], [10.175, 5.834, 5.446], [3.33, 4.939, 10.892], [10.238, 5.6, 10.045], [2.39, 1.992, 6.996], [1.221, 8.716, 11.053], [2.988, 1.016, 10.833], [7.415, 8.677, 5.969], [8.764, 9.487, 12.019], [9.986, 3.117, 10.227], [3.328, 0.888, 9.286], [9.21, 0.554, 8.102], [8.287, 7.394, 8.344], [0.678, 1.688, 14.044], [6.299, 2.237, 5.711], [8.869, 8.301, 5.325], [2.797, 8.623, 10.949], [10.222, 1.77, 7.632], [6.492, 3.25, 12.409], [6.928, 0.672, 11.749], [6.656, 4.688, 11.674], [7.6, 8.695, 7.611], [8.868, 0.32, 9.663], [2.43, 9.941, 7.236], [0.164, 2.241, 11.404], [6.167, -0.144, 20.894], [3.44, 7.436, 11.893], [9.432, 2.208, 20.44], [6.098, 8.649, 24.548], [4.113, 3.739, 20.15], [1.977, 1.879, 15.028], [2.6, 8.652, 24.55], [8.842, 7.704, 18.764], [7.899, 5.122, 18.864], [8.484, 8.964, 17.065], [9.764, 4.635, 20.913], [4.344, 6.246, 22.545], [1.689, 6.237, 15.976], [0.098, 9.732, 17.09], [4.343, 2.249, 24.121], [9.596, 6.21, 24.506], [0.846, 8.971, 22.736], [2.596, 3.397, 24.559], [2.912, 9.224, 15.551], [6.094, 0.956, 24.492], [2.568, 8.084, 17.917], [2.597, 10.086, 23.016], [0.839, 1.001, 22.536], [6.098, 10.087, 23.019], [4.342, 0.996, 22.536], [7.788, -0.0, 18.403], [9.598, 10.091, 23.022], [9.598, 8.654, 24.554], [5.998, 4.442, 20.86], [4.347, 8.969, 22.73], [7.847, 1.0, 22.54], [4.348, 7.503, 24.126], [2.693, 6.082, 17.629], [7.941, 3.85, 20.346], [0.844, 2.249, 24.126], [8.086, 0.661, 20.38], [6.091, 3.397, 24.549], [6.052, 0.999, 17.737], [0.853, 3.154, 20.562], [9.513, 6.002, 17.848], [7.849, 7.503, 24.127], [7.2, 2.309, 19.281], [6.095, 4.837, 23.025], [2.595, 4.838, 23.032], [0.076, 8.96, 12.618], [9.449, 9.909, 20.902], [0.847, 7.505, 24.131], [9.594, 0.958, 24.497], [4.695, 1.986, 18.917], [0.844, 5.946, 18.54], [6.492, 8.371, 17.175], [9.596, 4.84, 23.033], [7.85, 6.249, 22.544], [1.133, 8.279, 16.11], [9.028, 4.7, 16.414], [2.822, 2.124, 20.516], [7.847, 3.723, 22.739], [7.85, 8.972, 22.734], [2.462, 4.617, 20.879], [2.597, 6.21, 24.502], [3.979, 4.691, 18.459], [2.592, 0.955, 24.487], [0.846, 3.724, 22.744], [6.1, 6.207, 24.497], [4.466, 8.731, 16.976], [9.611, 7.374, 16.316], [4.342, 3.72, 22.734], [7.845, 2.251, 24.126], [9.594, 3.4, 24.558], [4.202, 0.489, 20.423], [0.962, 3.039, 18.668], [0.842, 6.252, 22.548], [4.825, 0.266, 16.221], [10.424, 5.343, 14.244], [0.662, 8.094, 14.228], [9.406, 2.211, 17.284], [2.239, 0.985, 17.689], [6.667, 7.56, 20.123], [4.644, 9.885, 18.685], [6.252, 4.88, 16.62], [9.721, 1.918, 14.684], [9.897, 7.054, 12.196], [4.389, 6.742, 16.676], [1.41, 1.374, 10.839], [7.5, 1.176, 14.374], [3.54, 0.428, 14.285], [2.696, 9.902, 20.87], [0.796, 8.028, 20.256], [0.989, 0.231, 13.366]]}, "run_times": ["melt and quench of 2 cells with the learned potential PET-MAD, 64 runs (161 atoms): 4,298 to 8,013 s each on 4 vCPUs (AMD EPYC).", "r²SCAN relaxation, 128 runs (161 atoms): 317 to 2,439 s each on 16 vCPUs (AMD EPYC, Intel Xeon).", "HSE06 single point, 4 runs (161 atoms): 705 to 939 s each on 16 vCPUs (AMD EPYC, Intel Xeon)."]}